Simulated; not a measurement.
{"formula": "BaSnF4", "space_group": "P4/nmm", "property": "surface energy and band edges", "of": {"face": "(0 0 1)", "termination": "Sn, with 2 F at 0.67 Å beneath it as cut"}, "method": {"name": "r²SCAN+rVV10 on a slab, with HSE06 for the band edges that are marked so", "program": "dft", "known_error": "In our tests on ten faces, ionisation energies were on average 0.4 eV off in HSE06 and 0.8 in r²SCAN, and up to 1.1 and 1.7 too low (MgO), and seven faces' affinities 0.3 and 0.4 eV off on average, and up to 0.9 and 1.2; the surface energy is untested."}, "notes": ["Layers, chains or molecules can stay where the learned potential left them, with forces under the limit, so the outer atoms' moves are unsure.", "The cut breaks no bond between nearest neighbours.", "The slab is bare and stoichiometric. A learned potential (PET-OMat) chose its cut and starting positions, from which r²SCAN+rVV10 relaxed it, with its middle held. A reconstruction may have been missed.", "The values leave out spin–orbit coupling.", "The remaining notes are on the crystal's structure and ground state.", "The gap of a halide in r²SCAN+rVV10 is typically 25 to 35% too narrow, by our tests."], "structure": {"origin_choice": 2, "cell": {"a": 4.307, "c": 10.822}, "sites": [["Ba", "2c", 0.25, 0.25, 0.1367], ["Sn", "2c", 0.25, 0.25, 0.6199], ["F", "2a", 0.75, 0.25, 0], ["F", "2c", 0.25, 0.25, 0.8116], ["F", "4f", 0.75, 0.25, 0.3186]], "relaxed_in": "r²SCAN+rVV10", "starting_structure": "a calculated one from the Materials Project", "slab": {"atoms": 24, "thickness_A": 21.6, "surface_cell": {"a": 4.31, "b": 4.31, "gamma": 90.0}}}, "values": {"surface_energy_J_per_m2": 0.16, "cleavage_energy_meV_per_A2": 20.4, "ionisation_energy_eV": 5.99, "electron_affinity_eV": 2.21, "ionisation_energy_hse06_eV": 6.28, "electron_affinity_hse06_eV": 1.87, "gap_at_face_eV": 3.79, "tensile_surface_stress_averaged_over_directions_N_per_m": 0.0, "outer_atoms_move_out_from_slab_middle_A": {"Sn": 0.01}}, "ground_state": {"method": "r²SCAN+rVV10", "program": "dft", "energy_above_hull_meV_per_atom": 0, "magnetic_order": "none"}, "run_times": {"this_property": ["The learned potential PET-OMat, first guess at the structure, which DFT may not use (12 atoms): 9 s on 4 vCPUs (Intel Xeon).", "The learned potential PET-OMat, screening and relaxations of candidate slabs (at most 128 atoms, 13 faces): 6.4 min on 16 vCPUs (AMD EPYC).", "r²SCAN+rVV10 relaxation in a fixed cell (12 atoms, 16 k-points, cell with vacuum, 4 steps): 15 s on 4 vCPUs (AMD EPYC).", "r²SCAN+rVV10 relaxation in a fixed cell (24 atoms, 16 k-points, cell with vacuum, 2 steps): 8 s on 16 vCPUs (AMD EPYC).", "r²SCAN+rVV10 single point, 4 runs: from 10 s (12 atoms, 75 k-points) to 17 s (24 atoms, 25 k-points, cell with vacuum) on 4 vCPUs (AMD EPYC), summing to 48 s.", "r²SCAN+rVV10 single point with band energies (24 atoms, 25 k-points, bands at 23 k-points, cell with vacuum): 12 s on 16 vCPUs (AMD EPYC).", "r²SCAN+rVV10 single point with band energies (12 atoms, 36 k-points, bands at 1 k-point): 9 s on 4 vCPUs (AMD EPYC).", "HSE06 single point with band energies (12 atoms, 36 k-points, bands at 3 k-points): 17 s on 16 vCPUs (AMD EPYC).", "HSE06 single point (12 atoms, 9 k-points, cell with vacuum): 19 s on 16 vCPUs (AMD EPYC).", "Together these used 2.0 vCPU-hours."]}}